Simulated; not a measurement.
{"material": "amorphous Zr₁O₁.₄₅N₀.₃₆ on monolayer MoTe₂", "family": "amorphous insulators on monolayer channels", "design": {"channel": "MoTe2", "host": "Zr", "guest": null, "share": 0.5, "nitrogen": 0.2}, "what": "one periodic stack of amorphous Zr₁O₁.₄₅N₀.₃₆ and monolayer MoTe₂, with two interfaces", "formula": "Mo12Zr49H8N18O75Te24", "method": "A stack is periodic, with one perfect trigonal prismatic sheet of 12 formula units between the two faces of a film of the insulator. The film was melted and quenched alone by the learned potential PET-MAD, with every mass set to 25 u, and four hydrogens on each face, which extra anions balance (two H₂O in an oxide). Restraints kept it within 21 Å, the anions apart, and each hydrogen on an anion near its face. That potential, with D3's dispersion, laid the sheet on the film and set the stack's height. Then r²SCAN+rVV10 relaxed its atoms for up to about eight steps at Γ, and r²SCAN at one other k-point lined up the sheet and the film's middle by the potentials at their atoms. The insulator's edges are medians over 6 cells of the glass alone, which PET-MAD quenched and r²SCAN relaxed. They are from PBE0 with 1/ε∞ of exact exchange, in one snapshot of PET-MAD's zero-point and 300 K vibrations. The sheet is cut from the 2H crystal, as r²SCAN+rVV10 relaxes that. Its edges are the free sheet's in HSE06, each moved as spin–orbit coupling moves r²SCAN's. The code is our DFT code, but for the crystal, the spin–orbit shifts and the glass's ε∞, which are VASP's.", "check_against_measurements": {"summary": "This method failed its check, against 20 barriers for holes by photoemission on MoS₂ and WS₂ of one or more layers. A change of insulator was 1.31 eV off (root mean square), where 0.5 was allowed and predicting no change gives 1.28. The values were 1.0 eV off, and the worst, one each of TiO₂ and ZnO, 2.5 eV. Three changes of channel on silica were 0.95 eV off, against 0.57. Six conduction edges by internal photoemission were from 0.4 eV too low to 1.4 eV too high. These figures are from before hydrogen was tethered to the anions in the melt. The channel's gap, which the barrier for electrons subtracts, is unchecked, as are the density, the permittivity and the bonds.", "properties": {}}, "caveats": ["The barriers rest on the dipoles of the film's faces, which the potential and the assumed amount of hydrogen set, and the standard errors leave that out. The potential feels no long-range field, and nothing keeps a film unpolarised. So a stack's barriers are for the film's middle, between faces whose own can differ by 2 eV. An insulator that is grown on a sheet may meet it quite differently, and its screening of the sheet's gap isn't included.", "A stack has a gap if r²SCAN gives it over 0.3 eV at its one k-point. The others are averaged in, and the mean is unsound if they are the majority.", "By our own rule, a cell is partly crystallised if its cations' strongest Bragg peak is over half a perfect crystal's. Glassy ones have 0.15 to 0.4 of it, and some lie between.", "The hybrid's gaps of these glasses can miss those of real films by about 2 eV either way. Silica's is 9.9 eV against a measured 8.9 (Afanas'ev and Stesmans, 2000).", "The quick quench leaves defects in some films, such as molecules of water, or silicon with under four anions."], "this_stack": {"electron_barrier_ev": 0.952, "hole_barrier_ev": 1.813, "r2scan_gap_at_one_k_point_ev": 1.523}, "mean_of_all_stacks": {"electron_barrier_ev": 1.17, "hole_barrier_ev": 1.595, "percent_with_a_gap": 100.0}, "partly_crystallised": false, "strongest_bragg_peak_of_the_cations": 0.307, "closest_pair_across_without_hydrogen": {"atoms": "Te–Zr", "angstrom": 3.2}, "hydrogens_on_no_anion": 0, "oxygens_with_two_or_more_hydrogens": 0, "quench_ps": 14.1, "structure_from_learned_potential": {"lattice_angstrom": [[12.271, 0.0, 0.0], [-6.135, 10.627, 0.0], [0.0, 0.0, 25.819]], "sites_fractional": [["Mo", 0.1948, 0.6806, 0.0653], ["Te", 0.861, 0.3481, 0.9962], ["Te", 0.8636, 0.3468, 0.134], ["Mo", 0.3617, 0.0146, 0.0648], ["Te", 0.0277, 0.6807, 0.9963], ["Te", 0.0303, 0.6824, 0.1358], ["Mo", 0.1948, 0.1806, 0.0645], ["Te", 0.861, 0.8466, 0.9961], ["Te", 0.8625, 0.8498, 0.1355], ["Mo", 0.3605, 0.5123, 0.0653], ["Te", 0.0279, 0.18, 0.9944], ["Te", 0.0283, 0.1803, 0.134], ["Mo", 0.5284, 0.8484, 0.0648], ["Te", 0.195, 0.5137, 0.9951], ["Te", 0.1946, 0.5134, 0.1344], ["Mo", 0.5281, 0.3469, 0.0662], ["Te", 0.194, 0.0131, 0.995], ["Te", 0.1957, 0.0151, 0.1344], ["Mo", 0.6964, 0.682, 0.0671], ["Te", 0.3624, 0.3469, 0.995], ["Te", 0.3602, 0.3463, 0.1348], ["Mo", 0.8612, 0.0147, 0.0648], ["Te", 0.5291, 0.6791, 0.9972], ["Te", 0.5267, 0.6808, 0.135], ["Mo", 0.6938, 0.1805, 0.0652], ["Te", 0.3609, 0.8475, 0.9952], ["Te", 0.3618, 0.8479, 0.1341], ["Mo", 0.8644, 0.5154, 0.0671], ["Te", 0.5282, 0.1817, 0.9955], ["Te", 0.5275, 0.1796, 0.1353], ["Mo", 0.0283, 0.8477, 0.0658], ["Te", 0.6989, 0.5157, 0.9992], ["Te", 0.6953, 0.5137, 0.1361], ["Mo", 0.0291, 0.347, 0.0645], ["Te", 0.6948, 0.0153, 0.9952], ["Te", 0.6942, 0.0137, 0.1345], ["O", 0.5396, 0.9529, 0.4391], ["O", 0.0903, 0.8208, 0.7176], ["O", 0.5742, 0.723, 0.5465], ["Zr", 0.6641, 0.5016, 0.6499], ["O", 0.6744, 0.8717, 0.3668], ["O", 0.7562, 0.8685, 0.6163], ["O", 0.6345, 0.1432, 0.7225], ["Zr", 0.496, 0.795, 0.4964], ["O", 0.1387, 0.4149, 0.6764], ["N", 0.9903, 0.1578, 0.4052], ["Zr", 0.6902, 0.2337, 0.4212], ["N", 0.852, 0.221, 0.6633], ["O", 0.1769, 0.0815, 0.5657], ["Zr", 0.1202, 0.9072, 0.5398], ["O", 0.0178, 0.2047, 0.7438], ["O", 0.2575, 0.9791, 0.6356], ["Zr", 0.2975, 0.0597, 0.815], ["Zr", 0.5948, 0.153, 0.8067], ["Zr", 0.7464, 0.9008, 0.8091], ["O", 0.1862, 0.8717, 0.8135], ["Zr", 0.6686, 0.2296, 0.6504], ["O", 0.4459, 0.1318, 0.3011], ["O", 0.2272, 0.1507, 0.8495], ["O", 0.1714, 0.0788, 0.3716], ["N", 0.1177, 0.8785, 0.4616], ["O", 0.516, 0.9498, 0.3074], ["N", 0.6892, 0.0432, 0.7965], ["Zr", 0.4114, 0.4767, 0.5302], ["N", 0.5135, 0.3045, 0.642], ["O", 0.716, 0.9259, 0.4837], ["Zr", 0.2257, 0.7796, 0.7521], ["O", 0.1677, 0.4928, 0.5878], ["O", 0.3219, 0.9338, 0.3979], ["O", 0.8427, 0.5321, 0.3035], ["O", 0.4054, 0.6514, 0.6821], ["Zr", 0.3794, 0.9037, 0.6107], ["Zr", 0.306, 0.5628, 0.4277], ["O", 0.9785, 0.9841, 0.5067], ["O", 0.3381, 0.5947, 0.5058], ["Zr", 0.7147, 0.0991, 0.5319], ["O", 0.3062, 0.7001, 0.3682], ["O", 0.5224, 0.4134, 0.5049], ["N", 0.8566, 0.6568, 0.6706], ["O", 0.1795, 0.1685, 0.4655], ["O", 0.6647, 0.7915, 0.8685], ["Zr", 0.2288, 0.6124, 0.6575], ["O", 0.0005, 0.6589, 0.3921], ["Zr", 0.8892, 0.0743, 0.6416], ["Zr", 0.0807, 0.1499, 0.8117], ["Zr", 0.4969, 0.5821, 0.7295], ["O", 0.317, 0.7967, 0.483], ["O", 0.1415, 0.755, 0.5662], ["O", 0.7822, 0.9945, 0.709], ["O", 0.4999, 0.093, 0.6189], ["N", 0.7538, 0.5179, 0.579], ["Zr", 0.214, 0.2655, 0.4001], ["O", 0.7161, 0.3248, 0.8369], ["Zr", 0.1206, 0.4077, 0.7575], ["O", 0.8122, 0.178, 0.4626], ["Zr", 0.5314, 0.3817, 0.4297], ["Zr", 0.5381, 0.7319, 0.6236], ["O", 0.1459, 0.5757, 0.4533], ["Zr", 0.1776, 0.6177, 0.5329], ["Zr", 0.3596, 0.1497, 0.6007], ["O", 0.582, 0.4638, 0.7273], ["O", 0.946, 0.8006, 0.8655], ["O", 0.2754, 0.7933, 0.6738], ["Zr", 0.4218, 0.2867, 0.7135], ["Zr", 0.1714, 0.7637, 0.4246], ["Zr", 0.6857, 0.7278, 0.4163], ["O", 0.7516, 0.403, 0.6848], ["O", 0.5078, 0.2612, 0.7823], ["O", 0.3371, 0.0076, 0.5413], ["N", 0.0187, 0.5475, 0.6515], ["O", 0.4487, 0.0724, 0.8511], ["N", 0.3408, 0.4016, 0.7148], ["O", 0.8346, 0.8137, 0.7629], ["O", 0.0148, 0.5211, 0.8873], ["N", 0.6284, 0.6572, 0.6682], ["O", 0.0428, 0.6459, 0.7817], ["Zr", 0.566, 0.9277, 0.7304], ["O", 0.5843, 0.7867, 0.7586], ["Zr", 0.8295, 0.5106, 0.3784], ["O", 0.2603, 0.1926, 0.6572], ["O", 0.3148, 0.0951, 0.7366], ["Zr", 0.5382, 0.6064, 0.8767], ["N", 0.4976, 0.7033, 0.4256], ["Zr", 0.9459, 0.6389, 0.5974], ["O", 0.2768, 0.3154, 0.5588], ["O", 0.3463, 0.7254, 0.5888], ["N", 0.9648, 0.5037, 0.5451], ["O", 0.5334, 0.9508, 0.5432], ["O", 0.7442, 0.7179, 0.4854], ["Zr", 0.6137, 0.1425, 0.3057], ["Zr", 0.8374, 0.1802, 0.7422], ["N", 0.3899, 0.3068, 0.366], ["O", 0.8617, 0.0722, 0.5619], ["O", 0.7192, 0.2118, 0.2458], ["O", 0.6119, 0.1714, 0.4968], ["O", 0.6695, 0.3086, 0.3536], ["O", 0.0674, 0.3165, 0.5027], ["N", 0.5973, 0.4788, 0.8838], ["Zr", 0.7736, 0.4046, 0.5307], ["O", 0.4175, 0.5189, 0.6061], ["O", 0.0853, 0.0035, 0.7708], ["N", 0.4759, 0.1806, 0.4271], ["O", 0.3566, 0.5455, 0.8806], ["O", 0.6696, 0.559, 0.3927], ["Zr", 0.0861, 0.1756, 0.5357], ["Zr", 0.6316, 0.4479, 0.8069], ["Zr", 0.901, 0.4681, 0.8264], ["Zr", 0.9758, 0.3786, 0.6108], ["O", 0.3536, 0.4248, 0.4462], ["N", 0.818, 0.5617, 0.7898], ["O", 0.9119, 0.0413, 0.8376], ["O", 0.941, 0.7993, 0.5691], ["O", 0.2133, 0.6051, 0.7426], ["Zr", 0.9999, 0.3227, 0.4338], ["Zr", 0.5067, 0.8616, 0.3709], ["O", 0.8651, 0.8896, 0.4072], ["Zr", 0.3539, 0.1097, 0.3648], ["Zr", 0.8014, 0.855, 0.5377], ["N", 0.7704, 0.2624, 0.5773], ["O", 0.7079, 0.1116, 0.3689], ["Zr", 0.9136, 0.5506, 0.7151], ["Zr", 0.8149, 0.7987, 0.6847], ["O", 0.411, 0.909, 0.7629], ["O", 0.1683, 0.4059, 0.3885], ["Zr", 0.2537, 0.3601, 0.6401], ["O", 0.7159, 0.4092, 0.4511], ["Zr", 0.1474, 0.9999, 0.6955], ["Zr", 0.9849, 0.7869, 0.7946], ["N", 0.9375, 0.3797, 0.7665], ["O", 0.1589, 0.3433, 0.8205], ["Zr", 0.0449, 0.9877, 0.431], ["O", 0.5463, 0.5664, 0.8034], ["O", 0.5363, 0.8975, 0.65], ["O", 0.9816, 0.9747, 0.6643], ["O", 0.0621, 0.2272, 0.6119], ["Zr", 0.8021, 0.031, 0.4111], ["Zr", 0.4299, 0.0186, 0.4738], ["O", 0.8844, 0.3826, 0.4042], ["H", 0.2586, 0.6721, 0.3366], ["H", 0.7861, 0.4676, 0.2801], ["H", 0.4245, 0.3468, 0.3307], ["H", 0.7812, 0.2542, 0.2192], ["H", 0.6089, 0.4232, 0.9094], ["H", 0.917, 0.8145, 0.898], ["H", 0.285, 0.4713, 0.8656], ["H", 0.0961, 0.5919, 0.8945]]}, "structure_after_r2scan": {"lattice_angstrom": [[12.271, 0.0, 0.0], [-6.135, 10.627, 0.0], [0.0, 0.0, 25.819]], "sites_fractional": [["Mo", 0.2265, 0.6792, 0.0657], ["Te", 0.8915, 0.3457, 0.9962], ["Te", 0.8926, 0.3444, 0.1345], ["Mo", 0.3906, 0.0123, 0.0643], ["Te", 0.0596, 0.6805, 0.9967], ["Te", 0.0611, 0.6812, 0.1359], ["Mo", 0.2245, 0.1773, 0.0651], ["Te", 0.8923, 0.8468, 0.9969], ["Te", 0.8921, 0.8469, 0.1354], ["Mo", 0.3887, 0.5098, 0.0654], ["Te", 0.0578, 0.1786, 0.9953], ["Te", 0.0586, 0.1783, 0.1349], ["Mo", 0.5594, 0.8478, 0.0648], ["Te", 0.2231, 0.5113, 0.9955], ["Te", 0.2249, 0.512, 0.1355], ["Mo", 0.5597, 0.3473, 0.0651], ["Te", 0.2241, 0.0117, 0.9946], ["Te", 0.2265, 0.0131, 0.1352], ["Mo", 0.7271, 0.6781, 0.066], ["Te", 0.3904, 0.3443, 0.9954], ["Te", 0.3913, 0.3447, 0.1347], ["Mo", 0.8902, 0.0131, 0.0655], ["Te", 0.5584, 0.6769, 0.9977], ["Te", 0.5578, 0.6787, 0.1342], ["Mo", 0.7237, 0.1778, 0.0654], ["Te", 0.3915, 0.8453, 0.9948], ["Te", 0.3932, 0.8475, 0.1346], ["Mo", 0.8941, 0.5134, 0.0668], ["Te", 0.5587, 0.1803, 0.995], ["Te", 0.5561, 0.1784, 0.1342], ["Mo", 0.06, 0.8476, 0.066], ["Te", 0.7313, 0.5139, 0.9969], ["Te", 0.7258, 0.5117, 0.1361], ["Mo", 0.0591, 0.3452, 0.0655], ["Te", 0.7253, 0.0138, 0.9947], ["Te", 0.7238, 0.0123, 0.1354], ["O", 0.5333, 0.9546, 0.438], ["O", 0.0823, 0.8244, 0.7184], ["O", 0.5699, 0.7286, 0.5466], ["Zr", 0.6538, 0.4993, 0.6501], ["O", 0.6649, 0.8731, 0.3667], ["O", 0.7468, 0.869, 0.6167], ["O", 0.6256, 0.1424, 0.7223], ["Zr", 0.4883, 0.7961, 0.4965], ["O", 0.1295, 0.4149, 0.6763], ["N", 0.9829, 0.1573, 0.4072], ["Zr", 0.6829, 0.2342, 0.4215], ["N", 0.8409, 0.2175, 0.6629], ["O", 0.1649, 0.0797, 0.5669], ["Zr", 0.1099, 0.9066, 0.5401], ["O", 0.0098, 0.2069, 0.744], ["O", 0.2494, 0.9803, 0.6355], ["Zr", 0.2859, 0.0577, 0.8157], ["Zr", 0.5876, 0.1554, 0.8078], ["Zr", 0.7404, 0.9026, 0.8086], ["O", 0.1749, 0.8698, 0.8133], ["Zr", 0.6594, 0.228, 0.6505], ["O", 0.4416, 0.1337, 0.3017], ["O", 0.2171, 0.1487, 0.8514], ["O", 0.1632, 0.0782, 0.372], ["N", 0.1111, 0.8785, 0.4619], ["O", 0.5134, 0.955, 0.3079], ["N", 0.6811, 0.0437, 0.796], ["Zr", 0.4013, 0.4722, 0.5296], ["N", 0.5025, 0.3043, 0.6428], ["O", 0.7081, 0.9282, 0.4838], ["Zr", 0.2155, 0.7791, 0.7521], ["O", 0.164, 0.4941, 0.5884], ["O", 0.3151, 0.9329, 0.3966], ["O", 0.8392, 0.5299, 0.3034], ["O", 0.3962, 0.6488, 0.6809], ["Zr", 0.3718, 0.9056, 0.6112], ["Zr", 0.2981, 0.5623, 0.4276], ["O", 0.9706, 0.9817, 0.5064], ["O", 0.332, 0.5953, 0.5056], ["Zr", 0.708, 0.0992, 0.5317], ["O", 0.2955, 0.6988, 0.3682], ["O", 0.5141, 0.4104, 0.5043], ["N", 0.8485, 0.6538, 0.6705], ["O", 0.1725, 0.1665, 0.466], ["O", 0.657, 0.7955, 0.8679], ["Zr", 0.2213, 0.6139, 0.6576], ["O", 0.9927, 0.659, 0.3927], ["Zr", 0.8801, 0.073, 0.6423], ["Zr", 0.0739, 0.1513, 0.8127], ["Zr", 0.4904, 0.5839, 0.7301], ["O", 0.3103, 0.7969, 0.482], ["O", 0.1314, 0.7538, 0.5654], ["O", 0.7748, 0.9938, 0.7096], ["O", 0.4923, 0.095, 0.6179], ["N", 0.7463, 0.5117, 0.5801], ["Zr", 0.2052, 0.2639, 0.4009], ["O", 0.71, 0.3277, 0.838], ["Zr", 0.1147, 0.4087, 0.7575], ["O", 0.8051, 0.1799, 0.4629], ["Zr", 0.5235, 0.3813, 0.429], ["Zr", 0.5306, 0.733, 0.6236], ["O", 0.1373, 0.5746, 0.4535], ["Zr", 0.1696, 0.6166, 0.533], ["Zr", 0.3504, 0.1514, 0.6005], ["O", 0.574, 0.4646, 0.728], ["O", 0.9367, 0.805, 0.8639], ["O", 0.2656, 0.7935, 0.6735], ["Zr", 0.4134, 0.2868, 0.7147], ["Zr", 0.1641, 0.7635, 0.4245], ["Zr", 0.6772, 0.7281, 0.4149], ["O", 0.7395, 0.3997, 0.6858], ["O", 0.5014, 0.2635, 0.7833], ["O", 0.3278, 0.0085, 0.5408], ["N", 0.0091, 0.5444, 0.6515], ["O", 0.4396, 0.0717, 0.8505], ["N", 0.3318, 0.4025, 0.7155], ["O", 0.8278, 0.8135, 0.7618], ["O", 0.0229, 0.5177, 0.8829], ["N", 0.6208, 0.6565, 0.6679], ["O", 0.0334, 0.6435, 0.7808], ["Zr", 0.5575, 0.9296, 0.7309], ["O", 0.576, 0.7876, 0.7577], ["Zr", 0.8223, 0.511, 0.3785], ["O", 0.2518, 0.1939, 0.6582], ["O", 0.3089, 0.0953, 0.7374], ["Zr", 0.532, 0.6114, 0.8768], ["N", 0.4898, 0.7034, 0.4253], ["Zr", 0.9367, 0.6369, 0.5975], ["O", 0.2686, 0.3123, 0.5595], ["O", 0.3391, 0.7275, 0.5883], ["N", 0.9595, 0.5029, 0.5446], ["O", 0.5237, 0.9531, 0.5414], ["O", 0.7335, 0.7185, 0.4843], ["Zr", 0.6115, 0.1483, 0.3052], ["Zr", 0.8301, 0.1808, 0.743], ["N", 0.3812, 0.3065, 0.3663], ["O", 0.8549, 0.0711, 0.5615], ["O", 0.7204, 0.2268, 0.2464], ["O", 0.6056, 0.1733, 0.4971], ["O", 0.6622, 0.3096, 0.3539], ["O", 0.0619, 0.3183, 0.5035], ["N", 0.592, 0.4843, 0.8853], ["Zr", 0.768, 0.4027, 0.5301], ["O", 0.413, 0.5188, 0.605], ["O", 0.0816, 0.0119, 0.7699], ["N", 0.4702, 0.1794, 0.426], ["O", 0.3512, 0.554, 0.8787], ["O", 0.6617, 0.5583, 0.3927], ["Zr", 0.0754, 0.173, 0.536], ["Zr", 0.6249, 0.4501, 0.8081], ["Zr", 0.8963, 0.4689, 0.8273], ["Zr", 0.9704, 0.3759, 0.6108], ["O", 0.3448, 0.4238, 0.4464], ["N", 0.8125, 0.564, 0.7909], ["O", 0.9033, 0.0434, 0.8375], ["O", 0.9287, 0.7963, 0.569], ["O", 0.2057, 0.6053, 0.7422], ["Zr", 0.9936, 0.3256, 0.4348], ["Zr", 0.4956, 0.8614, 0.3702], ["O", 0.8567, 0.8909, 0.4069], ["Zr", 0.3456, 0.1073, 0.3641], ["Zr", 0.792, 0.8529, 0.538], ["N", 0.7657, 0.2626, 0.5775], ["O", 0.7042, 0.1168, 0.3685], ["Zr", 0.9032, 0.5443, 0.7146], ["Zr", 0.8081, 0.7977, 0.6839], ["O", 0.401, 0.9059, 0.7629], ["O", 0.1597, 0.4041, 0.3891], ["Zr", 0.2469, 0.3626, 0.6404], ["O", 0.7086, 0.4092, 0.4503], ["Zr", 0.1404, 0.0032, 0.6955], ["Zr", 0.9721, 0.7808, 0.7937], ["N", 0.9295, 0.3808, 0.7663], ["O", 0.1531, 0.3443, 0.8202], ["Zr", 0.0366, 0.9871, 0.4307], ["O", 0.5428, 0.5704, 0.8037], ["O", 0.5267, 0.8976, 0.65], ["O", 0.9735, 0.9741, 0.6642], ["O", 0.0528, 0.2295, 0.6119], ["Zr", 0.7927, 0.0302, 0.4113], ["Zr", 0.423, 0.0184, 0.4745], ["O", 0.8775, 0.3835, 0.4047], ["H", 0.2491, 0.6673, 0.3363], ["H", 0.7871, 0.4664, 0.2787], ["H", 0.4181, 0.3357, 0.3302], ["H", 0.79, 0.2552, 0.2228], ["H", 0.5929, 0.4206, 0.9102], ["H", 0.9338, 0.8452, 0.8953], ["H", 0.2775, 0.4776, 0.8662], ["H", 0.1032, 0.5882, 0.892]]}, "definitions": "The barrier for holes is the channel's valence edge less the insulator's, and that for electrons is the insulator's conduction edge less the channel's. By our own rule, the glass's valence edge passes over one filled level for every 20 anions, which in oxides usually puts it 0.2 to 0.7 eV under the highest, and with nitrogen can put it further. Its conduction edge passes over up to as many empty levels that are spread over fewer than ten atoms.", "run_times": ["r²SCAN and HSE06 on the channel in our DFT code, 2 runs (3 to 12 atoms): 17 to 235 s each on 16 vCPUs (AMD EPYC, Intel Xeon).", "melt, quench and vibrations of the glass with PET-MAD, 6 runs (101 atoms): 2,112 to 2,162 s each on 4 vCPUs (AMD EPYC).", "r²SCAN relaxation of the glass in our DFT code, 6 runs (101 atoms): 88 to 740 s each on 16 vCPUs (AMD EPYC).", "levels of the glass in our DFT code, once with HSE06 and twice with dielectric-dependent PBE0, 6 runs (101 atoms): 194 to 850 s each on 16 vCPUs (AMD EPYC, Intel Xeon).", "melt and quench of the film with PET-MAD, 16 runs (150 atoms): 984 to 2,582 s each on 4 vCPUs (AMD EPYC, Intel Xeon).", "relaxation of the sheet on the film with PET-MAD and D3, 16 runs (186 atoms): 273 to 672 s each on 4 vCPUs (AMD EPYC, Intel Xeon).", "r²SCAN+rVV10 relaxation of the stack in our DFT code, 16 runs (186 atoms): 106 to 257 s each on 16 vCPUs (AMD EPYC, Intel Xeon)."]}